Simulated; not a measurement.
{"formula": "Ca2PtGe3", "space_group": "P6/mmm", "property": "Seebeck coefficient against doping and temperature", "of": {"carriers": "holes"}, "method": {"name": "Boltzmann equation at a constant relaxation time, on r²SCAN's bands with spin–orbit coupling", "program": "The DFT code and BoltzTraP2 26.3.1", "known_error": "In our tests on six undoped semimetals at 300 K, it had the wrong sign in four, and missed the measured coefficients by 9 to 177 μV/K. In later tests with the DFT code on ScAs and WSi₂, whose bands overlap by over 1 eV, it had the right signs, and missed their small coefficients by up to 7 μV/K. Our only test on a doped crystal whose bands overlap by over 0.1 eV in r²SCAN was Cu₃SbSe₄, which is really a semiconductor, and there it missed measured coefficients by up to 340 μV/K."}, "notes": ["Each mass is that of one parabolic band with as many holes and the same conductivity or Seebeck coefficient. Those are of the holes alone, and count the undoped crystal's own among them.", "The values without an axis are for grains of all orientations side by side.", "While one sign of carrier conducts, the coefficient depends on how the relaxation time changes with energy, and not on its length. The second set of values has scattering in proportion to the density of states, which in doped crystals missed measurements by more, nearly always falling short, and sometimes had the wrong sign. Among undoped semimetals it had the measured sign in CoSi, NbP, NbAs, TaAs and ScAs, but on r²SCAN's bands not in Fe₂VAl.", "Doping only moves the Fermi level in the static crystal's bands, which is crude at 10²¹ per cm³. Phonon drag and polarons are left out, and whether the crystal can be so doped or so heated isn't calculated."], "caution": "Some of these results are doubtful; see the notes after them.", "values": {"seebeck_coefficient_microvolt_per_K": null}, "structure": {"cell": {"a": 8.456, "c": 4.23}, "sites": [["Ca", "1a", 0, 0, 0], ["Ca", "3f", 0.5, 0, 0], ["Pt", "2d", "1/3", "2/3", 0.5], ["Ge", "6m", 0.1672, 0.3344, 0.5]], "relaxed_in": "r²SCAN", "starting_structure": "a calculated one from the Open Quantum Materials Database"}, "ground_state": {"method": "r²SCAN", "program": "dft", "energy_above_hull_meV_per_atom": 0, "magnetic_order": "none"}, "notes_on_the_results": {"notes": ["The interpolation puts a band edge 55 meV beyond every calculated level, which is more than our check allows. So the figures are only a guide, and aren't counted as this crystal's values.", "The undoped crystal's own electrons and holes change the coefficient by 10 μV/K or more up to 10²¹ per cm³ at 300 K, up to 10²¹ at 600 K and up to 10²¹ at 900 K, and the second set's often at heavier doping and lower temperature too. Those values hang on the overlap, and on giving electrons and holes the same relaxation time.", "The bands have an overlap of 1.85 eV, against an overlap of 2.07 eV without spin–orbit coupling. A narrow gap or an overlap can change much with the method, and these results with it.", "Within 0.3 eV of their top, the valence bands have maxima at K (2 valleys) and at a point near k = (0.08, 0.06, 0) (one valley, 0.20 eV lower). Here k is in the reciprocal axes of the conventional cell. Valleys with a barrier of under 15 meV between them count as one.", "BoltzTraP2 interpolated the bands from 634 k-points that symmetry leaves distinct, and misses further points in and around the overlap by about 9 meV.", "If the real crystal has a gap, even HSE06 may leave it too narrow or closed, since the structure was relaxed without one, which can move the bonds that set it.", "The undoped values hang on the overlap, and the coefficient above all on the assumption that electrons and holes have the same relaxation time. At 900 K the two sets disagree even in its sign, so the bands alone don't settle it.", "The highest power factor is sought among the dopings of 10¹⁷ to 10²¹ per cm³ that give the coefficient the carriers' own sign, and leave the Fermi level within 0.5 eV of the overlap. At 300, 600 and 900 K it is still rising at one of those limits. At 300, 600 and 900 K its coefficient is under 100 μV/K in size, so the carriers' own conduction of heat would leave a poor thermoelectric."]}, "run_times": {"this_property": ["r²SCAN+SOC single point with band energies, 6 runs (12 atoms, 250 k-points): from 23 s (bands at 25 k-points) to 82 s (bands at 155 k-points) on 16 vCPUs (AMD EPYC), summing to 6.2 min.", "BoltzTraP2, band interpolation and Boltzmann transport (12 atoms, 14 bands, 634 irreducible k-points): 16 s on 4 vCPUs (Intel Xeon).", "BoltzTraP2, band interpolation and search for valleys (12 atoms, 14 bands, 634 irreducible k-points): 11 s on 4 vCPUs (Intel Xeon).", "Together these used 1.7 vCPU-hours."]}}